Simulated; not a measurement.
{"formula": "Li2Mg2(SO4)3", "space_group": "Pbcn", "property": "orbital make-up of the electronic states", "method": {"name": "r²SCAN, with Löwdin's projections of the states", "program": "our DFT code", "known_error": "In our tests on 61 crystals, our DFT code and VASP agreed within 0.05 eV on a centre and 1 point on a share nine times in ten, but another choice of orbitals often changes a share by 10 to 60% of itself, and typically moves a centre by 0.1 eV, or by 0.3 for an early metal's d and 0.7 for a metal's p."}, "notes": ["Our DFT code projects the states on free atoms' orbitals, made orthogonal by Löwdin's method, and our own script averages over energy, so counts and shares are approximate.", "A shell's centre is the mean energy of the middle 80% of its filled states, over all its element's atoms, and its marks are the means around their 10% and 90% points. Its count includes its share of the bonds, so a formally empty shell has one too.", "What a shell has below the lowest energy that is counted, as in the 2s bands of N, O and F, is left out, so its count can be short.", "Energies are from the valence-band top, and states are counted down to −12 eV. A shell may have gaps between its marks, so its centre is a mean and needn't be a level. Weight in a distant band can pull a mark far out, and the centre too.", "The shares of the highest filled and the lowest empty state are means over any states that are degenerate with them. Those within 0.3 eV can differ, since a flatter band nearby can outweigh that state.", "The remaining notes are on the crystal's structure and ground state.", "The gap in r²SCAN is typically 20 to 30% too narrow, by our tests."], "caution": "Some of these results are doubtful; see the notes after them.", "values": {"filled_shells": {"S 3p": {"electrons_per_atom": 1.2, "centre_eV": -6.3, "lower_mark_eV": -7.1, "upper_mark_eV": -3.8}, "O 2p": {"electrons_per_atom": 5.0, "centre_eV": -2.99, "lower_mark_eV": -7.1, "upper_mark_eV": -0.5}}, "shares_within_0.3_eV_of_the_valence_band_top_percent": {"O 2p": 99, "the rest": 1}, "shares_within_0.3_eV_of_the_conduction_band_bottom_percent": {"O 2p": 3, "the rest": 97}, "shares_of_the_highest_filled_state_percent": {"O 2p": 99, "the rest": 1}, "shares_of_the_lowest_empty_state_percent": {"O 2p": 1, "the rest": 98}}, "structure": {"cell": {"a": 12.143, "b": 8.56, "c": 8.707}, "sites": [["Li", "8d", 0.1808, 0.2146, 0.2233], ["Mg", "8d", 0.1106, 0.2542, 0.5417], ["S", "4c", 0, 0.4528, 0.25], ["S", "8d", 0.1484, 0.1049, 0.8953], ["O", "8d", 0.0353, 0.1483, 0.9305], ["O", "8d", 0.0629, 0.4535, 0.6412], ["O", "8d", 0.0786, 0.3491, 0.332], ["O", "8d", 0.16, 0.0672, 0.3925], ["O", "8d", 0.1819, 0.1671, 0.7432], ["O", "8d", 0.2226, 0.1697, 0.015]], "relaxed_in": "r²SCAN", "starting_structure": "a measured one from the Crystallography Open Database"}, "ground_state": {"method": "r²SCAN", "program": "our DFT code", "energy_above_hull_meV_per_atom": 0, "magnetic_order": "none"}, "notes_on_the_results": {"notes": ["The rest of the states lies in shells that aren't named, such as most elements' outer s, or in no orbital, as between the atoms. At the conduction-band bottom it is so large that the named shells are a poor description. Most metals' empty p shells aren't projected on, so their neighbours' counts and shares take in part of that weight."]}, "run_times": {"this_property": ["Our DFT code, r²SCAN single point with density of states (76 atoms, 3×3×3 k-mesh, 245-point k-mesh for the density of states): 2.2 min on 16 vCPUs (AMD EPYC)."]}}